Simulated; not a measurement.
{"formula": "Ca2LaIrO6", "space_group": "P2_1/c", "property": "relaxed structure and formation energy", "method": {"name": "r²SCAN", "program": "our DFT code", "known_error": "On oxides and halides in our tests, it missed measured formation enthalpies by 0.07 eV per atom and volumes by 1% on average. Its competing phases and elements may have used one too. Put on one zero, their energies agreed within 0.13 meV per atom in nine of ten, but about one magnetic run in fifty ended in another state."}, "notes": ["The hull is built from a list of measured and predicted phases of these elements, in the same method. Most of those were relaxed by a learned potential and then loosely by DFT, which in a few left the potential's cell as it was.", "In our tests the cohesive energies of 22 transition metals missed by 0.4 eV per atom on average, and a compound carries its elements' errors in proportion.", "A label such as O1 counts that element's sites, in the structure's order.", "The formation energy is relative to fcc Ca, double hcp La, fcc Ir and O₂ molecules.", "Our list of phases has no other structure of this formula, so none was compared.", "Without a U, r²SCAN can turn an insulating oxide or halide with moments into a metal.", "The magnetic orders were compared without spin–orbit coupling, which is strong on Ir, and can change which is lowest.", "r²SCAN can give a metal moments that are too large, or that the real one lacks, and can choose the wrong order."], "caution": "Some of these results are doubtful; see the notes after them.", "structure": {"cell": {"a": 5.609, "b": 5.961, "c": 9.98, "beta": 124.78}, "sites": [["Ca", "4e", 0.244, 0.0519, 0.7341], ["La", "2a", 0, 0, 0], ["Ir", "2d", 0.5, 0, 0.5], ["O", "4e", 0.1558, 0.0732, 0.2744], ["O", "4e", 0.2511, 0.6705, 0.0464], ["O", "4e", 0.4235, 0.2302, 0.0785]], "relaxed_in": "r²SCAN", "before_relaxation": {"source": "a guess, made by putting other elements into a known structure and scaling its cell", "space_group": "P2_1/c", "cell": {"a": 5.841, "b": 5.896, "c": 10.111, "beta": 124.9}, "sites": [["Ca", "4e", 0.2587, 0.0359, 0.7508], ["La", "2a", 0, 0, 0], ["Ir", "2d", 0.5, 0, 0.5], ["O", "4e", 0.1928, 0.0181, 0.2652], ["O", "4e", 0.2661, 0.6996, 0.0375], ["O", "4e", 0.343, 0.2278, 0.0394]]}}, "values": {"formation_energy_eV_per_atom": -2.504, "energy_above_hull_meV_per_atom": 91, "cohesive_energy_eV_per_atom": 5.73, "band_gap_eV": 0.0, "states_at_fermi_level_per_eV_per_atom": 0.06, "unenhanced_sommerfeld_coefficient_mJ_per_K2_per_mol_of_atoms": 0.15, "density_g_per_cm3": 6.15, "volume_Å3_per_atom": 13.71, "magnetic_order": "ferromagnetic", "kind_of_order_is_decided_in_this_method": false, "net_moment_μB_per_formula_unit": 2.0, "formation_energy_with_spin_orbit_eV_per_atom": -2.52, "band_gap_with_spin_orbit_eV": 0.0, "states_at_fermi_level_with_spin_orbit_per_eV_per_atom": null, "dimensions_of_bonding": 3, "is_polar": false, "nearest_neighbours_Å": {"Ir–O": 1.94, "La–O": 2.3, "Ca–O": 2.31}, "neighbours": {"Ca": "7 O at 2.31 to 2.91 Å [1 more O at 3.16 Å]", "La": "6 O (2 at 2.30, 2 at 2.39 and 2 at 2.45 Å) [LaO₆ octahedron, angles 82 to 98°]", "Ir": "6 O (2 at 1.94, 2 at 1.98 and 2 at 2.01 Å) [IrO₆ octahedron]", "O1": "1 Ir at 2.01 Å, 2 Ca at 2.32 and 2.37 Å and 1 La at 2.39 Å", "O2": "1 Ir at 1.98 Å, 1 La at 2.30 Å and 3 Ca (1 at 2.31, 1 at 2.68 and 1 at 2.91 Å)", "O3": "1 Ir at 1.94 Å, 2 Ca at 2.41 and 2.63 Å and 1 La at 2.45 Å"}, "shortest_distances_of_other_pairs_Å": {"Ca–La": 3.29, "Ca–Ir": 3.38, "Ca–Ca": 3.89}, "lowest_mixture_of_other_formulas": [{"formula": "La5Ir2O12", "space_group": "C2/m", "share_of_atoms": 0.38, "formation_energy_eV_per_atom": -2.809, "structure_is_from": "Alexandria"}, {"formula": "Ca3IrO6", "space_group": "R-3", "share_of_atoms": 0.3, "formation_energy_eV_per_atom": -2.364, "structure_is_from": "OQMD"}, {"formula": "Ca5Ir3O12", "space_group": "P-62m", "share_of_atoms": 0.2, "formation_energy_eV_per_atom": -2.159, "structure_is_from": "OQMD"}, {"formula": "CaO", "space_group": "Fm-3m", "share_of_atoms": 0.12, "formation_energy_eV_per_atom": -3.219, "structure_is_from": "the Materials Project"}], "energy_above_that_mixture_meV_per_atom": 91}, "notes_on_the_results": {"notes": ["DFT reaches this structure both by itself and after a learned potential has taken the relaxation's first steps. No distortion of lower symmetry was looked for, except any that an order of spins or orbitals brings, so the crystal may be unstable against one.", "The values with spin–orbit coupling rest on a further run, with no atom moved and the spins started along c. All the others leave it out. In our tests on six compounds, our DFT code and VASP differed by 0.01 eV per atom on average in the coupling's effect on the formation energy. The states vary steeply with energy near the Fermi level, so their average can be far from the density at that level itself.", "The states at the Fermi level are averaged over about 0.1 eV. Its bands overlap so little that this average may be what gives it most of them, so they and the Sommerfeld coefficient are only rough.", "The crystal's relaxation moved far from the starting structure.", "Through its 7 O, Ca shares a face with 1 La, edges with 3 Ca, 1 La and 3 Ir, and corners with 4 Ca, 2 La and 1 Ir. Through its 6 O, La shares faces with 2 Ca, edges with 2 Ca, and corners with 4 Ca and 6 Ir. Through its 6 O, Ir shares edges with 6 Ca, and corners with 2 Ca and 6 La.", "The magnetic order is undecided, since the lowest states are too close to rank with confidence.", "The gap depends on the order: in r²SCAN and on the same k-points, another state, with opposed spins and no net moment, has a gap of 0.41 eV.", "Any gap is under 0.05 eV, as the valence and conduction bands touch or nearly do.", "With spin–orbit coupling it has no gap, as the valence and conduction bands, of both spins together, overlap by at least 0.05 eV.", "By the formula's charges, its Ir has four 5d electrons, and in an octahedron spin–orbit coupling usually leaves such an ion with no moment (J = 0). So the real crystal may well have no moments on Ir, and no order of them. In our tests K₂OsBr₆ and Ba₂YIrO₆ kept their moments even with the coupling, though both are really non-magnetic (Warzanowski et al., doi:10.1103/PhysRevB.108.125120, 2023; and Hammerath et al., arXiv:1707.06027, 2017)."]}, "run_times": {"relaxation_and_ground_state": ["The learned potential PET-MAD, first guess at the structure, which DFT may not use (20 atoms): 14 s on 4 vCPUs (AMD EPYC).", "Our DFT code, r²SCAN single point, 3 runs (20 atoms): from 25 s (96 k-points, light settings) to 39 s (36 k-points, spin-polarised) on 4 vCPUs (AMD EPYC), summing to 98 s.", "Our DFT code, r²SCAN single point, 14 runs (spin-polarised): from 12 s (20 atoms, 96 k-points, light settings) to 2.3 min (40 atoms, 192 k-points) on 16 vCPUs (AMD EPYC), summing to 9.0 min.", "Our DFT code, r²SCAN relaxation, 4 runs (spin-polarised): from 41 s (20 atoms, 60 k-points, 9 steps) to 1.7 min (40 atoms, 192 k-points, 3 steps) on 16 vCPUs (AMD EPYC), summing to 4.4 min.", "Our DFT code, r²SCAN single point with band energies, 3 runs (20 atoms, 384 k-points, spin-polarised): from 43 s (bands at 25 k-points) to 71 s (bands at 257 k-points) on 16 vCPUs (AMD EPYC), summing to 2.7 min.", "Our DFT code, r²SCAN single point with density of states (20 atoms, 80 k-points, 640-point k-mesh for the density of states, spin-polarised): 46 s on 16 vCPUs (AMD EPYC).", "Our DFT code, r²SCAN+SOC single point with density of states (20 atoms, 80 k-points, 640-point k-mesh for the density of states): 6.7 min on 16 vCPUs (AMD EPYC).", "Our DFT code, r²SCAN+SOC single point with band energies (20 atoms, 80 k-points, bands at 21 k-points): 2.8 min on 16 vCPUs (AMD EPYC).", "Together these used 7.2 vCPU-hours."]}}